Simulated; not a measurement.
{"formula": "TaNiIr", "space_group": "Cmcm", "property": "relaxed structure and formation energy", "method": {"name": "r²SCAN", "program": "dft", "known_error": "On alloys and other crystals with few anions or none in our tests, it missed measured formation enthalpies by 0.05 eV per atom and volumes by 1.5% on average. Its competing phases and elements may have used any of our builds. Put on one zero, their energies agreed within 0.13 meV per atom in nine of ten, but about one magnetic run in fifty ended in another state."}, "notes": ["A learned potential took the relaxation's first steps, and DFT finished it. No distortion of lower symmetry was looked for, except any that an order of spins or orbitals brings, so the crystal may be unstable against one.", "The values with spin–orbit coupling rest on a further run, with no atom moved. All the others leave it out.", "The hull is built from a list of measured and predicted phases of these elements, in the same method. Most of those were relaxed by a learned potential and then loosely by DFT, which in a few left the potential's cell as it was.", "In our tests the cohesive energies of 22 transition metals missed by 0.4 eV per atom on average, and a compound carries its elements' errors in proportion.", "The states at the Fermi level are averaged over about 0.1 eV.", "The formation energy is relative to bcc Ta, ferromagnetic fcc Ni and fcc Ir.", "Our list of phases has no other structure of this formula, so none was compared."], "values": {"formation_energy_eV_per_atom": -0.509, "energy_above_hull_meV_per_atom": 40, "cohesive_energy_eV_per_atom": 7.09, "band_gap_eV": 0.0, "states_at_fermi_level_per_eV_per_atom": 0.53, "unenhanced_sommerfeld_coefficient_mJ_per_K2_per_mol_of_atoms": 1.26, "density_g_per_cm3": 16.26, "volume_Å3_per_atom": 14.7, "magnetic_order": "none", "formation_energy_with_spin_orbit_eV_per_atom": -0.518, "band_gap_with_spin_orbit_eV": 0.0, "states_at_fermi_level_with_spin_orbit_per_eV_per_atom": 0.54, "dimensions_of_bonding": 3, "is_polar": false, "nearest_neighbours_Å": {"Ni–Ni": 2.43, "Ni–Ir": 2.57, "Ta–Ir": 2.62}, "neighbours": {"Ta": "5 Ir (2 at 2.62, 2 at 2.64 and 1 at 2.75 Å), 6 Ni (2 at 2.72 and 4 at 3.07 Å) and 4 Ta at 3.26 Å", "Ni": "2 Ni at 2.43 Å, 4 Ir at 2.57 Å and 6 Ta (2 at 2.72 and 4 at 3.07 Å)", "Ir": "4 Ni at 2.57 Å, 5 Ta (2 at 2.62, 2 at 2.64 and 1 at 2.75 Å) and 2 Ir at 2.98 Å"}, "lowest_mixture_of_other_formulas": [{"formula": "TaNi2Ir", "space_group": "Cmcm", "share_of_atoms": 0.667, "formation_energy_eV_per_atom": -0.496, "structure_is_from": "OQMD"}, {"formula": "TaIr", "space_group": "Cmcm", "share_of_atoms": 0.333, "formation_energy_eV_per_atom": -0.652, "structure_is_by_analogy": true}], "energy_above_that_mixture_meV_per_atom": 40}, "structure": {"cell": {"a": 4.196, "b": 8.645, "c": 4.864}, "sites": [["Ta", "4c", 0, 0.2817, 0.25], ["Ni", "4a", 0, 0, 0], ["Ir", "4c", 0, 0.5992, 0.25]], "relaxed_in": "r²SCAN", "before_relaxation": {"source": "a calculated one from the Alexandria database", "space_group": "Cmcm", "cell": {"a": 4.228, "b": 8.699, "c": 4.911}, "sites": [["Ta", "4c", 0, 0.2814, 0.25], ["Ni", "4a", 0, 0, 0], ["Ir", "4c", 0, 0.5995, 0.25]]}}, "notes_on_the_results": {"notes": ["The TaIr in the mixture lies 11 meV per atom below a measured form, which is in space group Pmma (COD 1523600).", "No lower state came from starting with parallel or opposed spins. The first, coarse run had moments, which died in the relaxation."]}, "run_times": {"relaxation_and_ground_state": ["The learned potential PET-OMat, first guess at the structure, which DFT may not use (6 atoms): 7 s on 4 vCPUs (AMD EPYC).", "r²SCAN single point, 9 runs: from 11 s (6 atoms, 384 k-points, light settings) to 52 s (12 atoms, 192 k-points, spin-polarised, light settings) on 4 vCPUs (Intel Xeon), summing to 3.9 min.", "r²SCAN single point, 2 runs (12 atoms, 192 k-points, spin-polarised, light settings): 22 to 25 s each on 16 vCPUs (Intel Xeon).", "r²SCAN relaxation, 3 runs (6 atoms): from 9 s (960 k-points, 4 steps) to 26 s (480 k-points, spin-polarised, 6 steps) on 16 vCPUs, summing to 52 s.", "r²SCAN single point with band energies (6 atoms, 480 k-points, bands at 394 k-points): 13 s on 16 vCPUs (Intel Xeon).", "r²SCAN single point with density of states (6 atoms, 300 k-points, 2,400-point k-mesh for the density of states): 25 s on 4 vCPUs (Intel Xeon).", "r²SCAN+SOC single point with density of states (6 atoms, 300 k-points, 2,400-point k-mesh for the density of states): 39 s on 16 vCPUs (AMD EPYC).", "Together these used 58 vCPU-minutes."]}}